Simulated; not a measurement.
{"formula": "ScAuAl2", "space_group": "Cmcm", "property": "Mössbauer parameters", "of": {"nucleus": "197Au"}, "method": {"name": "r²SCAN", "program": "dft", "known_error": "Those of linear gold(I) were 11 to 38% too small, and those of square-planar gold(III) up to 1.9 mm/s off, most of all where the measured one is near zero."}, "notes": ["Spin–orbit coupling is left out, which can move the gradients at and beside Au. In our tests it moved some heavy elements' by next to nothing, and Bi's in Bi₂Se₃ by over half.", "The line was fitted to shifts from −1.47 to +2.45 mm/s, so one outside that range may be further off."], "caution": "The crystal's structure or ground state is in some doubt; see the notes after the results.", "values": {"sites": {"Au": {"isomer_shift_mm_per_s": null, "quadrupole_splitting_mm_per_s": 2.54, "Vzz_1e21_V_per_m2": 23.9, "asymmetry": 0.18, "Vzz_axis": "along a"}}}, "structure": {"cell": {"a": 3.367, "b": 19.584, "c": 4.375}, "sites": [["Sc", "4c", 0, 0.095, 0.25], ["Au", "4c", 0, 0.3372, 0.25], ["Al", "4c", 0, 0.4666, 0.25], ["Al", "4c", 0, 0.7347, 0.25]], "relaxed_in": "r²SCAN", "starting_structure": "a calculated one from the Alexandria database"}, "ground_state": {"method": "r²SCAN", "program": "dft", "energy_above_hull_meV_per_atom": 55, "magnetic_order": "none"}, "notes_on_the_results": {"notes": ["The parameters are for atoms at rest. Velocities are for the γ ray of 77.3 keV. The splitting has the sign of eQVzz, for the ground level's tabulated quadrupole moment Q of +547 mb (Stone, IAEA, INDC(NDS)-0833, 2021).", "At Au the isomer shift comes out as +4.83 mm/s.", "By Löwdin's projections in the DFT code, Au's d orbitals hold 9.55 electrons, and dxy + dx²−y² − (dxz + dyz)/2 − dz² is −0.08, with z along the axis of Vzz. These counts move charge from anions to cations, so they compare only between sites with like neighbours, and to about 0.03 electron. A positive imbalance makes Vzz more positive, but uneven p orbitals, which aren't counted, often outweigh it.", "The isomer shift is against a source in Pt, from the density at the nucleus by a straight line that is fitted to the measured shifts of 12 sites. It misses those by nearly a fifth of their range, so the shift isn't given as a value.", "The remaining notes are on the crystal's structure and ground state.", "Another structure of this formula, one from Alexandria in space group Cmcm too but with its atoms arranged differently, lies 50 meV per atom below the crystal."]}, "run_times": {"this_property": ["r²SCAN single point with electric field gradients (8 atoms, 2,750 k-points): 2.4 min on 4 vCPUs (Intel Xeon).", "r²SCAN single point with electric field gradients on a coarser k-mesh as a check (8 atoms, 1,280 k-points): 70 s on 4 vCPUs (Intel Xeon).", "r²SCAN single point (8 atoms, 640 k-points): 24 s on 4 vCPUs (Intel Xeon).", "Together these used 16 vCPU-minutes."]}}